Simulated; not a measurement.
{"formula": "Sc5Hf3", "space_group": "Pmm2", "property": "a calculation that gave no result", "of": {"calculation": "a calculation of field gradients", "settings": {"element": "Sc", "spin_orbit": false}}, "method": {"name": "a calculation of field gradients, for the crystal as relaxed in r²SCAN", "program": "dft"}, "notes": ["The remaining notes are on the crystal's structure and ground state.", "r²SCAN can give a metal moments that are too large, or that the real one lacks, and can choose the wrong order."], "structure": {"cell": {"a": 3.235, "b": 5.15, "c": 11.373}, "sites": [["Sc", "1a", 0, 0, 0], ["Sc", "1a", 0, 0, 0.4827], ["Sc", "1b", 0, 0.5, 0.6481], ["Sc", "1c", 0.5, 0, 0.7407], ["Sc", "1d", 0.5, 0.5, 0.9079], ["Hf", "1b", 0, 0.5, 0.1609], ["Hf", "1c", 0.5, 0, 0.2375], ["Hf", "1d", 0.5, 0.5, 0.3983]], "relaxed_in": "r²SCAN", "starting_structure": "a calculated one from the Alexandria database"}, "ground_state": {"method": "r²SCAN", "program": "dft", "energy_above_hull_meV_per_atom": 19, "magnetic_order": "ferrimagnetic"}, "notes_on_the_results": {"notes": ["The electrons settled in another state when they were calculated again."]}, "run_times": {"this_calculation": ["r²SCAN single point with electric field gradients, 2 runs (16 atoms, spin-polarised): 12 min (264 k-points) and 19 min (550 k-points) on 16 vCPUs (AMD EPYC).", "r²SCAN single point with electric field gradients (16 atoms, 264 k-points, spin-polarised): 3.9 min on 32 vCPUs (AMD EPYC).", "Together these used 10 vCPU-hours."]}}